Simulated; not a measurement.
{"formula": "NpOS", "space_group": "P4/nmm", "property": "Bader charges", "method": {"name": "r²SCAN, with Bader's analysis of the density", "program": "our DFT code", "known_error": "In our tests on over 100 crystals, our DFT code's and VASP's mean charges of an element differed by 0.01 e in the median, and by about 0.3 e at most, in perchlorates, where our DFT code's match a calculation with all the electrons."}, "notes": ["A Bader charge is not an oxidation state: in a salt it's usually smaller, and in an alloy it also counts how the atoms share the space.", "Our own script averages the atoms' charges, and gives any maximum of the density on a bond between two like atoms of a non-metal or metalloid to those atoms.", "Electrons between the atoms, as in an electride, count as an atom's unless the density has a maximum there.", "The values leave out spin–orbit coupling.", "The remaining notes are on the crystal's structure and ground state.", "A partly filled 5f shell has several states in r²SCAN, and a calculation can end in one that is up to 0.1 eV per atom above the lowest, with another gap and another ranking of the magnetic orders.", "The ground state's moments on neptunium are the spins alone, without the orbital moments that spin–orbit coupling brings. The real moments on neptunium, and their order, may be quite different, or they may vanish.", "r²SCAN puts the filled 5f levels of neptunium too high and the empty ones too low, which can close a gap, and then makes its magnetic order unreliable.", "Without a U, r²SCAN can turn an insulating oxide or halide with moments into a metal.", "r²SCAN can give a metal moments that are too large, or that the real one lacks, and can choose the wrong order."], "caution": "The crystal's structure or ground state is in some doubt; see the notes after the results.", "structure": {"origin_choice": 2, "cell": {"a": 3.821, "c": 6.723}, "sites": [["Np", "2c", 0.25, 0.25, 0.1966], ["O", "2a", 0.75, 0.25, 0], ["S", "2c", 0.25, 0.25, 0.6347]], "relaxed_in": "r²SCAN", "starting_structure": "a measured one from the Crystallography Open Database"}, "values": {"mean_charges_e": {"Np": 2.32, "O": -1.24, "S": -1.07}, "mean_basin_volumes_Å3": {"Np": 16.5, "O": 10.4, "S": 22.2}}, "ground_state": {"method": "r²SCAN", "program": "our DFT code", "energy_above_hull_meV_per_atom": 0, "magnetic_order": "ferromagnetic"}, "notes_on_the_results": {"notes": ["The remaining notes are on the crystal's structure and ground state.", "A distortion to a lower symmetry strains the crystal by up to 0.2% and shifts atoms by up to 0.02 Å, which is averaged out in the structure that is given."]}, "run_times": {"this_property": ["Our DFT code, r²SCAN single point with Bader charges (6 atoms, 392 k-points, spin-polarised): 36 s on 4 vCPUs (AMD EPYC)."]}}